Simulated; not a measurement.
{"formula": "AlF3", "space_group": "R-3c", "property": "point defect", "of": {"defect": "Co on Al's site"}, "method": {"name": "r²SCAN supercell at one k-point, searched from several starting structures in PBEsol, corrected for its size, and set against HSE06's band edges", "program": "VASP 6.6.1, with our DFT code for the band edges and the permittivity, and pydefect 0.10.1 for the correction", "known_error": "Twenty-nine levels of Ti to Cu, nearly all in tetrahedral semiconductors, were 0.2 eV from measured ones on average, but both in gaps of over 3.5 eV were 0.8 too high; formation energies were 0.5 eV off for Schottky and Frenkel pairs, nearly all in halides, and a like calculation of neutral oxygen vacancies was 0.8 eV off."}, "notes": ["Charges from +4 to −2 were calculated, in a supercell of 64 atoms whose images lie 9.8 Å apart. There, at one mean-value k-point, away from Γ, VASP relaxed 38 defect structures with PBEsol, and then, with r²SCAN, the best at each charge that the defect held. A relaxation stops, often at its first step in the second functional, once it is predicted to gain under 4 meV more in the first or 8 meV in the second, and that gain is counted. One that runs out of steps may have up to 50 meV left. The size correction (after Kumagai and Oba) uses a static permittivity of 4.7 to 4.9 by axis.", "An electron that might trap itself beside it wasn't sought. Only the nearest neighbours are listed, so longer bonds may be left out.", "The remaining notes are on the crystal's structure and ground state.", "The gap of a halide in r²SCAN is typically 25 to 35% too narrow, by our tests."], "caution": "Some of these results are doubtful; see the notes after them.", "structure": {"cell": {"a": 4.884, "c": 12.482}, "sites": [["Al", "6b", 0, 0, 0], ["F", "18e", 0.4136, 0, 0.25]], "relaxed_in": "r²SCAN", "starting_structure": "a measured one from the Crystallography Open Database"}, "values": {"stable_charges": null, "transition_levels": null, "formation_energy_with_fermi_level_at_valence_band_top_eV": null, "formation_energy_with_fermi_level_in_mid_gap_eV": null}, "ground_state": {"method": "r²SCAN", "program": "our DFT code", "energy_above_hull_meV_per_atom": 0, "magnetic_order": "none"}, "notes_on_the_results": {"notes": ["The band edges are HSE06's, by our DFT code, 10.5 eV apart. Aligned by the mean electrostatic potential, HSE06's valence-band top lies 1.17 eV below r²SCAN's, and its conduction-band bottom 0.26 eV above r²SCAN's, whose gap is 9.08 eV with the supercell's settings. Unless it is said below, a deep level stays put while those edges move, so its depth changes by that edge's shift.", "The defect's levels aren't settled, since at a charge of −2 a run didn't finish or didn't settle.", "The study goes on without counting those runs of the defect, so none of the numbers below is settled. As the Fermi level rises through the gap, the defect's charge goes from +2 to +1, then 0, then −1. (+2/+1) lies 0.22 eV above the valence-band top and 10.29 eV below the conduction-band bottom. (+1/0) lies 1.84 eV above the valence-band top and 8.67 eV below the conduction-band bottom. (0/−1) lies 5.16 eV above the valence-band top and 5.35 eV below the conduction-band bottom. But one of the defect's orbitals is on the border between those that move with their band edge and those that don't, which leaves its level (+2/+1) unsettled.", "At a charge of 0, with four unpaired electrons and 83% of the atoms' spin on one Co, it has 6 F at 1.88 to 1.90 Å, where Al had 6 F at 1.80 Å. At a charge of −1, with three unpaired electrons and 93% of the atoms' spin on one Co, it has 6 F at 1.99 Å, where Al had 6 F at 1.80 Å. At a charge of +1, with one unpaired electron and 86% of the atoms' spin on one Co, it has 6 F at 1.79 Å, where Al had 6 F at 1.80 Å. At a charge of +2, with two unpaired electrons and 58% of the atoms' spin on one Co, it has 6 F at 1.78 Å, where Al had 6 F at 1.80 Å.", "Formation energy, not settled: 0.38 eV with the Fermi level in mid-gap (−1.59 eV at the valence-band top and −4.88 eV at the conduction-band bottom), under the conditions of growth that favour the defect most, with chemical potentials, counted from the elements at 0 K, of −3.00 eV for Co and −9.89 eV for Al, in equilibrium with solid CoF₃. Where the energy is below zero, the defect would form until it had moved the Fermi level.", "At a charge of 0 the defect can capture an electron from the conduction-band bottom, which frees 5.35 eV. Its luminescence isn't settled, since its levels aren't, so these numbers are only for information. The atoms then move, by 1.4 amu^½ Å in mass-weighted distance, and give 1.42 eV to phonons, so the emission peaks at 3.93 eV. Of that relaxation, 0.65 eV is the correction for the cell's size, mostly for the ions' polarisation beyond it. The motion and its forces are only those within the cell. By the forces that set off that motion, the phonons' mean energy is 85 meV, and so the Huang–Rhys factor is 17. That makes the band 0.82 eV wide at half its height in the cold, and 0.85 eV at 300 K. The two states' parabolas cross 2.7 eV up, which is the classical barrier to capture without light. Any error in HSE06's gap passes into these energies.", "At a charge of −2 at least one starting structure didn't settle, or rearranged the whole cell, and is left out. Where Co has a partly filled d or f shell, its levels are less sure, since r²SCAN misplaces such a shell. That near the valence-band top, and at so high a charge, (+2/+1) may not lie in the gap at all, given the error of the correction for the cell's size."]}, "run_times": {"this_property": ["Our DFT code, r²SCAN single point (8 atoms, 5×5×5 k-mesh): 4 s on 4 vCPUs (AMD EPYC).", "Our DFT code, HSE06 single point with band energies (8 atoms, 4×4×4 k-mesh, bands at 1 k-point): 8 s on 16 vCPUs (AMD EPYC).", "Our DFT code, r²SCAN single point with band energies (8 atoms, 6×6×6 k-mesh, bands at 4 k-points): 4 s on 4 vCPUs (AMD EPYC).", "Our DFT code, r²SCAN DFPT Γ-point phonons, permittivity and Born charges with their ground state (8 atoms, 5×5×5 k-mesh, 5×5×5 k-mesh for the density and further k-points of its own for the field's response): 8 s on 16 vCPUs (AMD EPYC).", "pydefect, finite-size charge corrections, 44 runs: 2 to 4 s each on 4 vCPUs, summing to 1.7 min.", "Its runs, timed or not, include those on the perfect crystal, and any on an element, but not those behind its hull of competing phases."]}}